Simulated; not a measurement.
{"formula": "Zr5Al", "space_group": "P-62m", "property": "relaxed structure and formation energy", "method": {"name": "r²SCAN", "program": "dft", "known_error": "On alloys and other crystals with few anions or none in our tests, it missed measured formation enthalpies by 0.05 eV per atom and volumes by 1.5% on average. Its competing phases and elements may have used any of our builds. Put on one zero, their energies agreed within 0.13 meV per atom in nine of ten, but about one magnetic run in fifty ended in another state."}, "notes": ["A learned potential took the relaxation's first steps, and DFT finished it. No distortion of lower symmetry was looked for, except any that an order of spins or orbitals brings, so the crystal may be unstable against one.", "The hull is built from a list of measured and predicted phases of these elements, in the same method. Most of those were relaxed by a learned potential and then loosely by DFT, which in a few left the potential's cell as it was.", "In our tests the cohesive energies of 22 transition metals missed by 0.4 eV per atom on average, and a compound carries its elements' errors in proportion.", "The states at the Fermi level are averaged over about 0.1 eV.", "A label such as Zr1 counts that element's sites, in the structure's order.", "The formation energy is relative to ω-Zr (lower in r²SCAN than its usual form) and fcc Al."], "structure": {"cell": {"a": 5.494, "c": 5.075}, "sites": [["Zr", "2c", "1/3", "2/3", 0], ["Zr", "3g", 0.3168, 0, 0.5], ["Al", "1a", 0, 0, 0]], "relaxed_in": "r²SCAN", "before_relaxation": {"source": "a calculated one from the Open Quantum Materials Database", "space_group": "P-62m", "cell": {"a": 5.474, "c": 5.112}, "sites": [["Zr", "2c", "1/3", "2/3", 0], ["Zr", "3g", 0.3189, 0, 0.5], ["Al", "1a", 0, 0, 0]]}}, "values": {"formation_energy_eV_per_atom": -0.139, "energy_above_hull_meV_per_atom": 67, "cohesive_energy_eV_per_atom": 5.48, "band_gap_eV": 0.0, "states_at_fermi_level_per_eV_per_atom": 0.71, "unenhanced_sommerfeld_coefficient_mJ_per_K2_per_mol_of_atoms": 1.68, "density_g_per_cm3": 6.05, "volume_Å3_per_atom": 22.12, "magnetic_order": "none", "dimensions_of_bonding": 3, "is_polar": false, "nearest_neighbours_Å": {"Zr–Zr": 3.01, "Zr–Al": 3.08}, "neighbours": {"Zr1": "9 Zr (6 at 3.16 and 3 at 3.17 Å) and 3 Al at 3.17 Å [anticuboctahedron]", "Zr2": "10 Zr (2 at 3.01, 4 at 3.16 and 4 at 3.25 Å) and 2 Al at 3.08 Å [anticuboctahedron]", "Al": "12 Zr (6 at 3.08 and 6 at 3.17 Å) [anticuboctahedron]"}, "lowest_mixture_of_other_formulas": [{"formula": "Zr3Al", "space_group": "Pm-3m", "share_of_atoms": 0.667, "formation_energy_eV_per_atom": -0.309, "structure_is_from": "the Materials Project"}, {"formula": "Zr", "share_of_atoms": 0.333}], "energy_above_that_mixture_meV_per_atom": 67}, "notes_on_the_results": {"notes": ["Another structure of this formula, one from Alexandria in space group Cmmm, lies 31 meV per atom below the crystal. That structure has a formation energy of −0.170 eV per atom and 21.8 Å³ per atom, and is listed with 6 atoms in its primitive cell. On its own mesh of k-points, that structure's gap is zero in r²SCAN.", "No lower state came from starting with parallel or opposed spins."]}, "run_times": {"relaxation_and_ground_state": ["The learned potential PET-MAD, first guess at the structure, which DFT may not use (6 atoms): 10 s on 4 vCPUs (AMD EPYC).", "r²SCAN single point, 11 runs: from 8 s (6 atoms, 7×7×7 k-mesh, light settings) to 60 s (12 atoms, 196 k-points, spin-polarised, light settings) on 4 vCPUs (Intel Xeon), summing to 3.9 min.", "r²SCAN single point, 3 runs (12 atoms, spin-polarised, light settings): from 24 s (168 k-points) to 30 s (192 k-points) on 16 vCPUs (Intel Xeon), summing to 81 s.", "r²SCAN relaxation (6 atoms, 392 k-points, 5 steps): 23 s on 4 vCPUs (Intel Xeon).", "r²SCAN single point with band energies (6 atoms, 392 k-points, bands at 147 k-points): 27 s on 4 vCPUs (Intel Xeon).", "Together these used 41 vCPU-minutes."]}}